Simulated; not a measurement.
{"formula": "ZrW2O8", "space_group": "P-3m1", "property": "refractive index and optical absorption", "method": {"name": "r²SCAN+rVV10 by independent particles, moved to HSE06's gap, without excitons, local fields, phonons or spin–orbit coupling", "program": "dft", "known_error": "In our tests on 54 crystals with direct gaps over 1.2 eV, it missed the refractive index measured below the gap by 3% on average, while Abbe numbers were about a quarter too high, and absorption near the edge was often only half the measured."}, "notes": ["Local fields would lower the index and the absorption most for light polarised perpendicular to its layers. In our tests on four layered semiconductors, that index less the one within the layers was 0.2 to 0.6 too high, so a large birefringence may be half the real one, and a small one many times too small or of the wrong sign. If p, d or f levels of W form a band edge, spin–orbit coupling mixes them, which can brighten a weak or forbidden transition, though not one that parity forbids, and can shrink the spread between polarisations.", "The onsets share the error of HSE06's gap. In our tests on 35 oxides of early transition metals to which it gave over 4 eV, HSE06's gap was always wider than the measured one, mostly an edge of absorption, by 1.0 eV on average.", "The remaining notes are on the crystal's structure and ground state.", "In a wide-gap oxide of Ti, V, Nb, Ta, Mo or W, the gap in r²SCAN+rVV10 is typically 0 to 15% below the measured edge of absorption, by our tests."], "caution": "Some of these results are doubtful; see the notes after them.", "values": {"refractive_index_at_long_wavelengths": 1.98, "electronic_permittivity": 3.9, "refractive_index_at_589_nm": 2.02, "refractive_index_at_589_nm_by_polarisation": {"across c": 2.01, "along c": 2.04}, "birefringence_at_long_wavelengths": 0.03, "birefringence_at_589_nm": 0.032, "abbe_number": 31, "onset_of_direct_absorption_at_1_per_μm_eV": 5.13, "onset_above_band_gap_eV": 0.09, "onset_of_direct_absorption_at_10_per_μm_eV": 5.52, "direct_absorption_at_589_nm_per_μm": 0, "efficiency_of_an_ideal_solar_cell_0.5_μm_thick_by_direct_absorption_percent": 0.0}, "structure": {"cell": {"a": 5.955, "c": 5.417}, "sites": [["Zr", "1a", 0, 0, 0], ["W", "2d", "1/3", "2/3", 0.3132], ["O", "2d", "1/3", "2/3", 0.631], ["O", "6i", 0.1675, 0.8325, 0.2133]], "relaxed_in": "r²SCAN+rVV10", "starting_structure": "a calculated one from the Alexandria database"}, "ground_state": {"method": "r²SCAN+rVV10", "program": "dft", "energy_above_hull_meV_per_atom": 82, "magnetic_order": "none"}, "notes_on_the_results": {"notes": ["Every transition is moved up by 1.03 eV, which makes the least direct gap 5.10 eV, as in HSE06. The band gap in HSE06 is 5.04 eV, and without phonons nothing is absorbed between the two.", "The transition across r²SCAN+rVV10's least direct gap, at Γ, is weak: its Kane energy 2|p|²/m is 0.71 eV, as a mean over polarisations (0.00 across c and 2.1 along c). Several states lie at each end, and the Kane energy is summed over those at one end. The first transition at that point whose mean Kane energy is 1 eV or more lies 0.71 eV higher.", "Some polarisation reaches 1 per μm at 5.10 eV, and at 5.26 eV all of them do, a spread of 0.16 eV. By axis, it is first reached at 5.26 eV across c and 5.10 eV along c.", "Up to 12 eV, the mean ε₂, smoothed, has 5 peaks, of which the lowest in energy and the most prominent are 7.5 at 6.6 eV, 6.5 at 7.3 eV, 4.0 at 8.1 eV and 4.3 at 11.1 eV.", "Spin–orbit coupling, which is left out, narrows the least direct gap by 0.13 eV, and may move the onsets by as much.", "The remaining notes are on the crystal's structure and ground state.", "The crystal's relaxation moved far from the starting structure.", "Another structure of this formula, one built by analogy with a form of ZrMo₂O₈, in space group C2/m, lies 20 meV per atom below the crystal."]}, "run_times": {"this_property": ["HSE06 single point with band energies (11 atoms, 48 k-points, bands at 1 k-point): 15 s on 16 vCPUs (AMD EPYC).", "r²SCAN+rVV10 single point with independent-particle optics, 2 runs (11 atoms, 5×5×5 k-mesh): 10 s (1 k-point for the optics, 36 empty bands) and 4.8 min (51 empty bands) on 4 vCPUs (AMD EPYC).", "Together these used 24 vCPU-minutes."]}}